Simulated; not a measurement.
{"property": "binding energies and charge levels of a defect pair", "host": "cuprite Cu₂O", "formula": "Cu2O", "space_group": "Pn-3m", "defect": "Zn on a site of Cu next to Zn on a site of Cu", "symbol": "Zn_Cu–Zn_Cu", "method": "The defects' values and the gaps are calculated by DFT, and not measured. The main ones are the hybrid HSE06's, with r²SCAN's beside them where those were obtained. The program is the DFT code, a plane-wave PAW code, at 420 eV, with one mean-value k-point in each supercell. In every functional the cell is held at r²SCAN's lattice, and the host's sites and the distances between them are r²SCAN's. At each charge r²SCAN relaxed many starts in the small cell (sites, bonds made or broken, spins and random moves), and the best of those in the main cell. HSE06 then relaxed the best few at the charges that might be stable, with further starts where a carrier might settle on one atom. Charged cells have Kumagai and Oba's correction (Phys. Rev. B 89, 195205), by our own code, with the static permittivity. Band edges are the perfect crystal's in the same functional, a hybrid's from a coarse mesh plus r²SCAN's change to a fine one, and they aren't shifted to the measured gap. As a check of the size, r²SCAN's lowest structures were relaxed again in the large cell. There is no spin–orbit coupling, dispersion term or vibrational energy. Each run's spin is collinear and fixed. Open shells with no net spin were tried only on dangling bonds in a covalent crystal, or where some moments had turned over by themselves. Holes on separate anions were mostly tried only with parallel spins, so their net spin is undecided.", "known_error": "Against 60 measured levels of pairs, most of them in Si and none a deep one in an oxide, this method's HSE06 missed by 0.09 eV on average and by at most 0.42, so close levels or spins may be in the wrong order, and 14 of the 60 came out metastable or at or beyond a band's edge. Against 18 measured binding energies HSE06 missed by 0.21 eV on average and by at most 0.74, nearly always binding too strongly. Other functionals' values weren't checked against measurements. Levels in wide-gap oxides and nitrides are probably less sure, since they move with the share of exact exchange. The large cell moved about 95% of r²SCAN's levels and bindings by 0.09 eV or less, though it tends to move a layered host's further. Searching 61 defects again, with three times the random moves, found a lower state in HSE06 for 5 of them, by 0.2 to 0.5 eV, and at 7 of 183 stable charges.", "definitions": "The two parts are nearest neighbours of their kinds of site, and an interstitial lies beside its partner or on an atom beside it. A binding energy is the separate parts' energy less the pair's, so it's positive where they attract. At a fixed charge the parts share it in the cheapest way that their counted states allow, which may leave a hole (h⁺) or an electron (e⁻) to the crystal. At a given Fermi level each has its own stable charge, and electrons come and go at that level. A neutral defect is the lowest of its neutral state and its charged ones with their carriers given to the crystal, at the band's edge or self-trapped. Each charge has the lowest sites, shape and spin that were found for it, so a level may join states on unlike sites. Levels are thermodynamic. Stable charges, structures and unlabelled values are HSE06's. A level at or just beyond an edge is of a localised state, and may lie inside the real gap, above all where HSE06's is too narrow. Another functional's values are for the same charges, from its own valence band, and may lie outside its own gap. They're left out where no such state was obtained in it, or its lowest isn't counted. A state isn't counted if a carrier has over 30% of its weight spread on the far half of the atoms, so shallow, hydrogen-like levels are missing, and such a donor or acceptor shows as charged across the gap. Nor is one in which the host breaks down at an extreme charge, by joining its anions with more holes than the parts bring or by further atoms leaving their sites, though most that have a milder charge's shape do count, as do most pairs with v_O at +2. Such states weren't searched in full. A state's energy is its cell's less the perfect cell's, with its electrons exchanged at the valence band's top and no reservoir for its atoms. Its nearest atoms are in Å from its middle. An atom's moment is the spin in its share of the cell, which can be a neighbour's dangling bond's. A small v is a vacancy.", "notes_with_values_in_HSE06_unless_they_name_another_method": ["Some of these results are doubtful; see the notes after them."], "band_gap_eV": {"HSE06": 2.03, "r2SCAN": 0.79}, "binding_energies": {"at_fixed_charge": [{"reaction": "Zn_Cu(+1) + Zn_Cu(+1) → Zn_Cu–Zn_Cu(+2)", "binding_eV": {"HSE06": -0.36, "r2SCAN": -0.22, "r2SCAN_in_the_large_cell": -0.24}}, {"reaction": "Zn_Cu(0) + Zn_Cu(+1) → Zn_Cu–Zn_Cu(+1)", "binding_eV": {"HSE06": 0.28, "r2SCAN": 0.33, "r2SCAN_in_the_large_cell": 0.32}}, {"reaction": "Zn_Cu(0) + Zn_Cu(0) → Zn_Cu–Zn_Cu(0)", "binding_eV": {"HSE06": 0.88, "r2SCAN": 0.79, "r2SCAN_in_the_large_cell": 0.74}}, {"reaction": "Zn_Cu(-1) + Zn_Cu(0) → Zn_Cu–Zn_Cu(-1)", "binding_eV": {"HSE06": 1.0, "r2SCAN": 0.91, "r2SCAN_in_the_large_cell": 0.79}}], "by_fermi_level_in_HSE06": [{"fermi_level": "the valence band's top", "reaction": "Zn_Cu(+1) + Zn_Cu(+1) → Zn_Cu–Zn_Cu(+2)", "binding_eV": {"HSE06": -0.36}}, {"fermi_level": "mid-gap", "reaction": "Zn_Cu(+1) + Zn_Cu(+1) + 2 e⁻ → Zn_Cu–Zn_Cu(0)", "binding_eV": {"HSE06": 0.15}}, {"fermi_level": "the conduction band's bottom", "reaction": "Zn_Cu(-1) + Zn_Cu(-1) → Zn_Cu–Zn_Cu(-1) + e⁻", "binding_eV": {"HSE06": 0.99}}], "between_neutral_defects_in_HSE06": {"binding_eV": {"HSE06": 0.88}, "with_their_carriers_in_the_crystal": []}, "further_apart_in_r2SCAN": {"charge": 2, "about": "Some pairings beyond nearest neighbours, on the nearest pair's kinds of site, each relaxed once at its spin, with no search. A negative energy means that it's bound more strongly.", "pairings": [{"sites_apart_Å": 4.25, "energy_above_the_nearest_pair_eV": {"r2SCAN": 0.0}}, {"sites_apart_Å": 4.25, "energy_above_the_nearest_pair_eV": {"r2SCAN": 0.03}}]}}, "stable_charges_in_HSE06": [2, 1, 0, -1], "charge_transition_levels": [{"transition": "(+2/+1)", "above_valence_band_eV": {"HSE06": 0.74, "r2SCAN": -0.05, "r2SCAN_in_the_large_cell": -0.05}, "below_conduction_band_in_HSE06_eV": 1.29}, {"transition": "(+1/0)", "above_valence_band_eV": {"HSE06": 0.78, "r2SCAN": 0.04, "r2SCAN_in_the_large_cell": 0.08}, "below_conduction_band_in_HSE06_eV": 1.25}, {"transition": "(0/-1)", "above_valence_band_eV": {"HSE06": 1.89, "r2SCAN": 0.86, "r2SCAN_in_the_large_cell": 0.9}, "below_conduction_band_in_HSE06_eV": 0.14}], "parts_alone": {"Zn_Cu": {"stable_charges_in_HSE06": [1, 0, -1], "charge_transition_levels": [{"transition": "(+1/0)", "above_valence_band_eV": {"HSE06": 1.38, "r2SCAN": 0.5, "r2SCAN_in_the_large_cell": 0.51}, "below_conduction_band_in_HSE06_eV": 0.65}, {"transition": "(0/-1)", "above_valence_band_eV": {"HSE06": 2.01, "r2SCAN": 0.98, "r2SCAN_in_the_large_cell": 0.94}, "below_conduction_band_in_HSE06_eV": 0.02}]}}, "states": [{"method": "HSE06", "charge": 2, "stable_for_fermi_levels_eV": [0.0, 0.74], "net_spin_μB": 0, "structure": "One Zn lies 0.41 Å from a 2-fold site of Cu, with 2 O at 1.85 Å. One Zn lies 0.41 Å from a 2-fold site of Cu, with 2 O at 1.85 Å. Those two atoms are 3.83 Å apart.", "energy_eV": {"HSE06": 6609.411}, "of_which_Kumagai_Oba_correction_eV": 0.64, "nearest_atoms": ["Zn 0.00 -1.36 1.35", "Zn 0.00 1.36 -1.35", "O -1.05 2.10 -0.01", "O -1.05 -2.10 0.01", "O 1.02 0.00 -2.09", "O 1.02 0.00 2.09"], "next_state_found": {"method": "HSE06", "higher_by_eV": {"HSE06": 0.08}, "net_spin_μB": 0, "structure": "One Zn lies on a 2-fold site of Cu, with 2 O at 1.84 to 1.87 Å. One Zn lies on a 2-fold site of Cu, with 2 O at 1.84 to 1.87 Å. Those two atoms are 3.31 Å apart."}}, {"method": "HSE06", "charge": 1, "stable_for_fermi_levels_eV": [0.74, 0.78], "net_spin_μB": 1, "structure": "One Zn lies on a 2-fold site of Cu, with 2 O at 1.90 Å. One Zn lies on a 2-fold site of Cu, with 2 O at 1.90 Å. Those two atoms are 2.59 Å apart. Its largest moments, in μB, are 0.16 on Zn and 0.16 on Zn.", "energy_eV": {"HSE06": 6610.154}, "of_which_Kumagai_Oba_correction_eV": 0.152, "nearest_atoms": ["Zn 0.87 0.96 0.00", "Zn -0.87 -0.96 0.00", "O -0.10 -2.20 -1.20", "O 0.10 2.21 -1.20", "O -2.29 -0.08 0.91", "O 2.29 0.08 0.91"], "next_state_found": {"method": "HSE06", "higher_by_eV": {"HSE06": 0.17}, "net_spin_μB": 1, "structure": "One Zn lies 0.44 Å from a 2-fold site of Cu, with 2 O at 1.89 to 1.90 Å. One Zn lies 0.44 Å from a 2-fold site of Cu, with 2 O at 1.89 to 1.90 Å. Those two atoms are 3.35 Å apart. Its largest moments, in μB, are 0.12 on Zn and 0.11 on Zn."}}, {"method": "HSE06", "charge": 0, "stable_for_fermi_levels_eV": [0.78, 1.89], "net_spin_μB": 0, "structure": "One Zn lies 0.32 Å from a 2-fold site of Cu, with 2 O at 1.96 Å and 1 Zn at 2.35 Å. One Zn lies 0.34 Å from a 2-fold site of Cu, with 2 O at 1.96 Å and 1 Zn at 2.35 Å. Those two atoms are 2.35 Å apart.", "energy_eV": {"HSE06": 6610.932}, "of_which_Kumagai_Oba_correction_eV": 0, "nearest_atoms": ["Zn 0.83 0.83 0.00", "Zn -0.83 -0.83 0.00", "O -0.21 -2.31 -1.12", "O -2.35 -0.18 1.04", "O 2.34 0.19 1.07", "O 0.19 2.32 -1.11"], "next_state_found": {"method": "HSE06", "higher_by_eV": {"HSE06": 0.3}, "net_spin_μB": 0, "structure": "One O lies between the sites, with 2 Zn at 1.86 Å, 2 Cu at 2.11 Å and 1 O at 2.71 Å. One Zn lies 0.42 Å from a 2-fold site of Cu, with 2 O at 1.86 to 1.98 Å. One Zn lies 0.42 Å from a 2-fold site of Cu, with 2 O at 1.86 to 1.98 Å. A 4-fold site of O is empty, 1.88 Å from the O, 1.55 Å from the Zn and 1.55 Å from the Zn. Of the host's other atoms, these have drawn together: Cu–Cu from 3.00 to 2.37 Å."}}, {"method": "HSE06", "charge": -1, "stable_for_fermi_levels_eV": [1.89, 2.03], "net_spin_μB": 1, "structure": "One O lies between the sites, with 2 Zn at 1.88 Å, 2 Cu at 2.10 Å and 1 O at 2.71 Å. One Zn lies 0.44 Å from a 2-fold site of Cu, with 2 O at 1.88 to 2.01 Å and 2 Cu at 2.56 to 2.57 Å. One Zn lies 0.44 Å from a 2-fold site of Cu, with 2 O at 1.88 to 2.01 Å and 2 Cu at 2.55 to 2.58 Å. A 4-fold site of O is empty, 1.87 Å from the O, 1.55 Å from the Zn and 1.56 Å from the Zn. Of the host's other atoms, these have drawn together: Cu–Cu from 3.00 to 2.35 Å. Its largest moments, in μB, are 0.11 on Zn and 0.11 on Zn.", "energy_eV": {"HSE06": 6612.824}, "of_which_Kumagai_Oba_correction_eV": 0.223, "nearest_atoms": ["O 1.08 0.00 0.00", "Zn -0.15 1.01 1.00", "Zn -0.15 -1.01 -0.99", "Cu -1.93 -0.84 0.82", "Cu -1.93 0.83 -0.83", "O 1.16 -2.10 -2.08", "O 1.16 2.10 2.07", "Cu 2.58 1.06 -1.02", "Cu 2.58 -1.06 1.03"], "next_state_found": {"method": "HSE06", "higher_by_eV": {"HSE06": 0.08}, "net_spin_μB": 1, "structure": "One O lies between the sites, with 2 Zn at 1.88 Å, 2 Cu at 2.10 Å and 1 O at 2.70 Å. One Zn lies 0.44 Å from a 2-fold site of Cu, with 2 O at 1.88 to 2.02 Å and 2 Cu at 2.56 Å. One Zn lies 0.41 Å from a 2-fold site of Cu, with 2 O at 1.88 to 2.02 Å and 2 Cu at 2.56 to 2.57 Å. A 4-fold site of O is empty, 1.87 Å from the O, 1.56 Å from the Zn and 1.56 Å from the Zn. Of the host's other atoms, these have drawn together: Cu–Cu from 3.00 to 2.35 Å. Its largest moments, in μB, are 0.11 on Zn and 0.11 on Zn."}}, {"method": "HSE06", "charge": -2, "stable_for_fermi_levels_eV": null, "net_spin_μB": 0, "structure": "One O lies between the sites, with 2 Zn at 1.88 Å, 2 Cu at 2.08 Å and 1 O at 2.67 Å. One Zn lies 0.39 Å from a 2-fold site of Cu, with 2 O at 1.88 to 2.03 Å and 2 Cu at 2.45 to 2.51 Å. One Zn lies 0.39 Å from a 2-fold site of Cu, with 2 O at 1.88 to 2.03 Å and 2 Cu at 2.45 to 2.51 Å. A 4-fold site of O is empty, 1.91 Å from the O, 1.58 Å from the Zn and 1.58 Å from the Zn. Of the host's other atoms, these have drawn together: Cu–Cu from 3.00 to 2.34 Å.", "energy_eV": {"HSE06": 6614.998}, "of_which_Kumagai_Oba_correction_eV": 0.762}], "search": {"charges_tried": [-4, -3, -2, -1, 0, 1, 2], "r2SCAN_relaxations_in_the_small_cell": 336, "r2SCAN_relaxations_in_the_main_cell": 52, "HSE06_relaxations": 22}, "host_crystal": {"lattice": "relaxed in r²SCAN", "primitive_cell_Å": ["4.2457 0.0000 0.0000", "0.0000 4.2457 0.0000", "0.0000 0.0000 4.2457"], "atoms_Å": ["Cu 0.0000 0.0000 0.0000", "Cu 0.0000 2.1228 2.1228", "Cu 2.1228 2.1228 0.0000", "Cu 2.1228 0.0000 2.1228", "O 1.0614 1.0614 1.0614", "O 3.1842 3.1842 3.1842"], "static_permittivity_in_r2SCAN_xx_yy_zz": [9.2, 9.2, 9.2], "supercells": {"small": {"atoms": 72, "nearest_image_Å": 10.4}, "main": {"atoms": 120, "nearest_image_Å": 12.7, "matrix": [[-2, 1, 2], [2, -2, 1], [2, 1, 2]], "k_point": [0.23, -0.23, 0.25]}, "large": {"atoms": 240, "nearest_image_Å": 15.9}}}, "notes_on_the_results": {"notes_with_values_in_HSE06_unless_they_name_another_method": ["Zn_Cu–Zn_Cu(-1) has more of the host's atoms off their sites than at +2, so its further carriers may be held by the rearranged host as much as by the defect."]}, "run_times": ["search of many r²SCAN relaxations, four at a time, in the small cell, 9 runs (72 atoms): 1,154 to 2,210 s each on 16 vCPUs (AMD EPYC).", "r²SCAN relaxation, in the main cell, 55 runs: 57 to 552 s each on 8 vCPUs (AMD EPYC).", "HSE06 band edges, in the primitive cell (6 atoms): 10 s on 32 vCPUs (AMD EPYC).", "r²SCAN band edges, in the primitive cell, 2 runs (6 atoms): 4 to 7 s each on 32 vCPUs (AMD EPYC).", "HSE06 relaxation, in the main cell, 23 runs: 5 to 22 s each on one H100.", "r²SCAN relaxation, in the large cell, 6 runs: 5 to 11 s each on one H100."]}